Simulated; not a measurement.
{"formula": "RbBaPO4", "space_group": "Pnma", "property": "lattice thermal conductivity", "of": {"temperature_K": 600}, "method": {"name": "the phonons' Boltzmann equation with three-phonon, four-phonon and isotope scattering, and wave-like tunnelling between branches, on forces from r²SCAN", "program": "The DFT code, phono3py 4.13 and FourPhonon 1.3, with our own scripts for the force constants", "known_error": "In our tests near 300 K, some in PBEsol, crystals that were too anharmonic for this method or had imaginary modes came out at 0.3 to 4 times the measured value."}, "notes": ["The crystal is taken as perfectly ordered, and any mixing of its elements on one kind of site, as in a solid solution, would usually lower the conductivity, and greatly if their masses differ widely.", "An element's sites are numbered in the order in which the structure lists them.", "Wavevectors q are in the reciprocal axes of the conventional cell.", "The remaining notes are on the crystal's structure and ground state.", "The gap in r²SCAN is typically 20 to 30% too narrow, by our tests."], "caution": "Some of these results are doubtful; see the notes after them.", "values": {"conductivity_W_per_m_K": null}, "structure": {"cell": {"a": 7.832, "b": 5.734, "c": 10.082}, "sites": [["Rb", "4c", 0.1562, 0.25, 0.0872], ["Ba", "4c", 0.4946, 0.25, 0.8067], ["P", "4c", 0.2319, 0.25, 0.4158], ["O", "4c", 0.0342, 0.25, 0.4168], ["O", "4c", 0.2994, 0.25, 0.5606], ["O", "8d", 0.2042, 0.5285, 0.8436]], "relaxed_in": "r²SCAN", "starting_structure": "a calculated one from the Materials Project"}, "ground_state": {"method": "r²SCAN", "program": "dft", "energy_above_hull_meV_per_atom": 0, "magnetic_order": "none"}, "notes_on_the_results": {"notes": ["The conductivity isn't settled, since the calculation gives its phonons a mean width of 9.2% of their frequencies, which is too wide for the method, whose limit is 8%. That width may be the method's error, since the crystal has stiff bonds, with phonons up to 1080 cm⁻¹, and where such bonds swing, as in a molecular ion, this method can overstate four-phonon scattering. Without four-phonon scattering, whose calculated rates are unsure once they are so high, the mean width would be 4.1%. The fitted force constants give no imaginary phonon.", "The solution itself came to 0.76 W/(m K), as a mean over directions. That and the figures below may be far off, and count as no values. In our tests, crystals that were too anharmonic mostly came out at 0.4 to 0.9 times their measured conductivities, but CuI at 4 times. The force constants were fitted to the forces in 50 randomly displaced supercells, with Born charges found by perturbation theory with r²SCAN.", "By direction, the solution came to 0.84 W/(m K) along a, 0.77 along b and 0.68 along c.", "The heat capacity is 2.30 MJ/(m³ K). In displacements as large as classical thermal motion's, the cubic forces are 20% of the harmonic ones. The strongest bonds set that figure, which says little of a loosely held atom. Over all the modes, most of which carry little heat, the phonons' widths are on average 9.2% of their frequencies, and would be 4.1% without four-phonon scattering. Four-phonon collisions make 25% of the scattering of those that carry the heat.", "Half of the heat is carried by phonons below 46 cm⁻¹, and nine tenths below 188, in a spectrum that reaches 1080 and whose widest gap runs from 575 to 918. Half is carried by free paths of over 4.5 nm, in modes that hold 0.68% of the heat capacity. Half is carried by phonons that are faster than 2.1 km/s, and half by those that live longer than 2.0 ps. These medians follow whichever modes still carry the heat, so more scattering can raise them.", "By frequency, in steps of 50 cm⁻¹ from zero, the shares of the heat are 58, 22, 8, 3, 3, 0, 0, 0 and 1%, with 4% above 450. By branch, counted from the lowest at each wavevector, the first 6 carry 23, 21, 23, 2, 2 and 1%, and the other 78 together 28%.", "These are the 8 modes with the largest shares of the heat on this mesh of 225 wavevectors, each with its number of equivalent wavevectors, its frequency, speed and lifetime, and their joint share: branch 3 at q = (0, 0, 1/5), ×2, 30 cm⁻¹, 4.2 km/s, 8.2 ps, 4.4%; branch 3 at q = (1/5, 0, 0), ×2, 38 cm⁻¹, 4.3 km/s, 5.5 ps, 4.3%; branch 3 at q = (1/5, 1/9, 0), ×4, 49 cm⁻¹, 4.3 km/s, 2.9 ps, 3.3%; branch 3 at q = (1/5, 0, 1/5), ×4, 46 cm⁻¹, 3.6 km/s, 3.6 ps, 3.0%; branch 2 at q = (0, 1/9, 0), ×2, 17 cm⁻¹, 2.6 km/s, 12 ps, 2.5%; branch 1 at q = (1/5, 1/9, 1/5), ×8, 31 cm⁻¹, 2.4 km/s, 3.6 ps, 2.2%; branch 1 at q = (0, 0, 1/5), ×2, 16 cm⁻¹, 2.3 km/s, 13 ps, 2.1%; branch 1 at q = (0, 1/9, 1/5), ×4, 23 cm⁻¹, 2.4 km/s, 6.6 ps, 2.0%. The modes nearest Γ also stand for the longer waves that the mesh misses, so their shares, and those of the lowest frequencies, depend on the mesh. The four-phonon rates are sampled at random, so the lifetime and share of a mode that is scattered mostly that way can be far off.", "It would be 31% higher without four-phonon scattering, the same with one isotope of each element, and the same by relaxation times. Tunnelling between modes gives 43% of it, or 0.33 W/(m K), which is left out of the shares of the heat above. Our own correction for the longest sound waves, which phono3py's mesh samples poorly, gives 9% of the conductivity. In grains of 100 nm, whose walls scatter every phonon, it is 0.72 W/(m K), or 95% as much. That includes 0.33 W/(m K) of tunnelling, which was calculated again with the walls' scattering added to the modes' widths. Of the heat in those grains, tunnelling aside, half is carried below 48 cm⁻¹ and nine tenths below 197, and the lowest three branches carry 64%. With tunnelling, the conductivity within such a grain is 0.79 W/(m K) along a, 0.74 along b and 0.64 along c. Tunnelling isn't calculated again for the mean values without four-phonon scattering and with one isotope of each element, but is held at 0.33 W/(m K).", "By the fitted force constants, the lowest optical mode at Γ is 56 cm⁻¹, moving the atoms mostly along b, with 50% of its kinetic energy on Ba, 34% on O (23% on O1 and 10% on O3) and 11% on Rb; and the lowest mode of the waves that double the cell, at q = (0, 0, 1/2), is 37 cm⁻¹, moving the atoms mostly along a, with 42% of its kinetic energy on Ba, 30% on Rb and 19% on O (10% on O3). Under 40 cm⁻¹ the fit can be off by tens of cm⁻¹, and can hide a weak instability. A mode can be low because its atoms are heavy, so these shares needn't show which atom is held most loosely.", "At 600 K its phonons are strongly damped. Heat then also shifts their frequencies, which is left out, and can change the value by a third or more. The widths and the four-phonon share may be too high, and the conductivity too low, since the crystal has stiff bonds, with phonons up to 1080 cm⁻¹, and where such bonds swing, as in a molecular ion, this method can overstate four-phonon scattering.", "A separate calculation of its harmonic spectrum, by frozen waves, found no imaginary mode at its own wavevectors."]}, "run_times": {"this_property": ["Drawing of randomly displaced supercells: 3 s on 4 vCPUs (AMD EPYC).", "r²SCAN single point, 54 runs: from 7 s (84 atoms, 3 k-points) to 39 s (140 atoms, 6 k-points) on 16 vCPUs (AMD EPYC), summing to 17 min.", "r²SCAN DFPT permittivity and Born charges with their ground state (28 atoms, 24 k-points, further k-points of its own for the field's response): 24 s on 16 vCPUs (AMD EPYC).", "phono3py and FourPhonon, phonon Boltzmann transport with three-phonon scattering and randomly sampled four-phonon processes, after a fit of force constants to given forces (28 atoms, 225 three-phonon q-points): 5.5 min on 16 vCPUs (AMD EPYC).", "Together these used 6.2 vCPU-hours."]}}